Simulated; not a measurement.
{"formula": "MgMn2B6", "space_group": "Immm", "property": "electric field gradients and quadrupole couplings", "method": {"name": "r²SCAN", "program": "dft", "known_error": "In our tests on 74 crystals, none a known magnet or with a U, 83 quadrupole couplings lay typically 10% from the measured ones, but small ones can be far off, and in four salts with nearly degenerate d orbitals Fe's Mössbauer splittings were mostly 1.6 to 3 times too large."}, "notes": ["The gradients are for atoms at rest. Vzz is the tensor's principal value of largest size. A coupling is the size of eQVzz/h, for the isotope's tabulated quadrupole moment Q (Stone, IAEA, INDC(NDS)-0833, 2021). A site's number counts its element's sites in the structure's order.", "The gradients are those of the magnetic state, whose order, uneven filling of the orbitals or slight distortion can give a site a gradient or an asymmetry that the structure's symmetry forbids. Where it makes a site's atoms differ, the largest is given. An NQR line leaves out the hyperfine field of that order, which would split it.", "The remaining notes are on the crystal's structure and ground state.", "r²SCAN can give a metal moments that are too large, or that the real one lacks, and can choose the wrong order."], "caution": "Some of these results are doubtful; see the notes after them.", "values": {"sites": {"Mg": {"Vzz_1e21_V_per_m2": 0.66, "asymmetry": 0.38, "isotope": "25Mg", "quadrupole_coupling_size_MHz": 3.19, "highest_NQR_line_MHz": 0.932}, "Mn": {"Vzz_1e21_V_per_m2": 2.3, "asymmetry": 0.59, "isotope": "55Mn", "quadrupole_coupling_size_MHz": 18.3, "highest_NQR_line_MHz": 5.19}, "B1": {"Vzz_1e21_V_per_m2": -0.71, "asymmetry": 0.52, "Vzz_axis": "along c", "isotope": "11B", "quadrupole_coupling_size_MHz": 0.7, "highest_NQR_line_MHz": 0.365}, "B2": {"Vzz_1e21_V_per_m2": 1.24, "asymmetry": 0.45, "Vzz_axis": "at 71° to its shortest bond (to B)", "isotope": "11B", "quadrupole_coupling_size_MHz": 1.22, "highest_NQR_line_MHz": 0.63}}}, "structure": {"cell": {"a": 2.998, "b": 6.515, "c": 8.163}, "sites": [["Mg", "2a", 0, 0, 0], ["Mn", "4j", 0.5, 0, 0.3404], ["B", "4h", 0, 0.14, 0.5], ["B", "8l", 0, 0.2367, 0.3047]], "relaxed_in": "r²SCAN", "starting_structure": "a calculated one from the Alexandria database"}, "ground_state": {"method": "r²SCAN", "program": "dft", "energy_above_hull_meV_per_atom": 71, "magnetic_order": "antiferromagnetic"}, "notes_on_the_results": {"notes": ["By Löwdin's projections, B1's p orbital along the axis of Vzz holds 0.92 electrons, and the two across it 0.90 each on average; B2's p orbital along the axis of Vzz holds 0.89 electrons, and the two across it 0.92 each on average. These counts move charge from anions to cations, so they compare only between sites with like neighbours, and to about 0.03 electron. In our tests an imbalance of under 0.2 electron followed the gradient poorly.", "At Mg and Mn, a coarser mesh of k-points may change the gradient by up to a quarter, or by 0.04 × 10²¹ V/m² where it is small."]}, "run_times": {"this_property": ["r²SCAN single point with electric field gradients, 2 runs (18 atoms, spin-polarised): 16 s (560 k-points) and 37 s (1,248 k-points) on 16 vCPUs (AMD EPYC).", "r²SCAN single point (18 atoms, 560 k-points, spin-polarised): 23 s on 16 vCPUs (AMD EPYC).", "Together these used 20 vCPU-minutes."]}}